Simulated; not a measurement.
{"formula": "CaGaF5", "space_group": "C2/c", "property": "elastic stiffness", "method": {"name": "r²SCAN, from the stresses under strains of about 1% with the atoms relaxed, at 0 K", "program": "dft", "known_error": "In our tests of r²SCAN on semiconductors and insulators without moments, the bulk modulus was typically 6% from the measured one (167 crystals), and the shear modulus 4%, mostly too high (57)."}, "notes": ["The constants are the independent ones, in Voigt's notation, with x along a and y in the plane of a and b.", "The first three moduli are a polycrystal's, as Hill's means of Reuss's and Voigt's bounds, and they give the sound speeds and the Debye temperature. The hydrostatic bulk modulus is a single crystal's, in the limit of zero pressure. The minimum conductivity is Cahill's estimate of what vibrations alone would carry in the same solid fully disordered, at high temperature, and isn't the crystal's.", "An elastically stable crystal can still have unstable vibrations.", "The remaining notes are on the crystal's structure and ground state.", "The gap of a halide in r²SCAN is typically 25 to 35% too narrow, by our tests."], "caution": "Some of these results are doubtful; see the notes after them.", "structure": {"cell": {"a": 8.915, "b": 6.408, "c": 7.56, "beta": 115.21}, "sites": [["Ca", "4e", 0, 0.4552, 0.25], ["Ga", "4a", 0, 0, 0], ["F", "4e", 0, 0.0739, 0.25], ["F", "8f", 0.0127, 0.2924, 0.9714], ["F", "8f", 0.2271, 0.0206, 0.6173]], "relaxed_in": "r²SCAN", "starting_structure": "a calculated one, made by putting other elements into a structure from the Materials Project or the Crystallography Open Database and relaxing it with the learned potential PET-OMat"}, "values": {"bulk_modulus_GPa": 83.0, "shear_modulus_GPa": 35.4, "young_modulus_GPa": 92.9, "poisson_ratio": 0.31, "elastically_stable": true, "elastic_constants_GPa": {"C11": 192, "C12": 24.8, "C13": 62.8, "C22": 148, "C23": 55.9, "C33": 124, "C44": 40.8, "C55": 61.1, "C66": 20.2, "C15": 58.9, "C25": -20.1, "C35": -22.6, "C46": -12.6}, "density_g_per_cm3": 3.48, "hydrostatic_bulk_modulus_GPa": 82.4, "bulk_modulus_bounds_GPa": [82.4, 83.5], "shear_modulus_bounds_GPa": [24.9, 45.8], "universal_anisotropy_index": 4.2, "bulk_over_shear_modulus": 2.34, "young_moduli_along_x_y_z_GPa": [72.6, 120, 59.5], "linear_compressibilities_along_x_y_z_per_TPa": [3.14, 4.56, 4.42], "longitudinal_sound_speed_km_per_s": 6.11, "transverse_sound_speed_km_per_s": 3.19, "mean_sound_speed_km_per_s": 3.57, "debye_temperature_K": 441, "minimum_lattice_thermal_conductivity_W_per_m_K": 1.2}, "ground_state": {"method": "r²SCAN", "program": "dft", "energy_above_hull_meV_per_atom": 0, "magnetic_order": "none"}, "notes_on_the_results": {"notes": ["The crystal is so anisotropic that its polycrystal's shear modulus, and what follows from that, is only a rough guide."]}, "run_times": {"this_property": ["r²SCAN relaxation in a fixed cell for the elastic constants, 9 runs (14 atoms, 100 k-points): from 10 s to 18 s (both of those: 4 steps) on 16 vCPUs (AMD EPYC), summing to 2.1 min."]}}